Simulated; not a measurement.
{"formula": "Rb2Sr2IrO6", "space_group": "C2/m", "property": "refractive index and optical absorption", "method": {"name": "r²SCAN by independent particles, moved to HSE06's gap, without excitons, local fields, phonons or spin–orbit coupling", "program": "dft", "known_error": "We have no test on magnets, and in our tests on 54 other crystals with direct gaps over 1.2 eV, it missed the refractive index measured below the gap by 3% on average."}, "notes": ["Spin–orbit coupling, which is left out, may change the gap and this spectrum.", "The onsets share the error of HSE06's gap. In our one test on a magnet of a 4d or 5d metal HSE06's gap was about 2 eV wider than the measured one, and in 44 magnetic insulators of 3d metals it missed by 0.7 eV on average.", "The remaining notes are on the crystal's structure and ground state.", "With spin–orbit coupling a gap in r²SCAN is usually too narrow, so it needn't be nearer the real one than the gap without.", "The magnetic orders were compared without spin–orbit coupling, which is strong on Ir, and can change which is lowest.", "r²SCAN can choose the wrong magnetic order, or give one to a crystal that really has none."], "caution": "Some of these results are doubtful; see the notes after them.", "structure": {"cell": {"a": 6.131, "b": 10.26, "c": 6.765, "beta": 106.01}, "sites": [["Rb", "4g", 0, 0.1668, 0], ["Sr", "4h", 0, 0.3374, 0.5], ["Ir", "2c", 0, 0, 0.5], ["O", "4i", 0.2079, 0, 0.3254], ["O", "8j", 0.1861, 0.137, 0.6675]], "relaxed_in": "r²SCAN", "starting_structure": "a calculated one from the Alexandria database"}, "values": {"refractive_index_at_long_wavelengths": 2.01, "electronic_permittivity": 4.02, "refractive_index_at_589_nm": 2.2, "refractive_index_at_589_nm_by_polarisation": {"perpendicular to the ab plane": 2.1, "along a": 2.19, "along b": 2.3}, "birefringence_at_long_wavelengths": 0.106, "birefringence_at_589_nm": 0.194, "abbe_number": null, "onset_of_direct_absorption_at_1_per_μm_eV": 2.45, "onset_above_band_gap_eV": 0.08, "onset_of_direct_absorption_at_10_per_μm_eV": 2.54, "direct_absorption_at_589_nm_per_μm": 0, "efficiency_of_an_ideal_solar_cell_0.5_μm_thick_by_direct_absorption_percent": 9.6}, "ground_state": {"method": "r²SCAN", "program": "dft", "energy_above_hull_meV_per_atom": 43, "magnetic_order": "antiferromagnetic"}, "notes_on_the_results": {"notes": ["Every transition is moved up by 1.21 eV, which makes the least direct gap 2.38 eV, as in HSE06. That is also its band gap, to within 0.02 eV.", "The transition across r²SCAN's least direct gap is forbidden or nearly so: its Kane energy 2|p|²/m is under 0.01 eV. No transition at that point up to 3.0 eV higher has a mean Kane energy of 1 eV.", "Some polarisation reaches 1 per μm at 2.43 eV, and at 2.52 eV all of them do, a spread of 0.09 eV. The first polarisation lies along b and the last perpendicular to the ab plane, 90° apart.", "Up to 9 eV, the mean ε₂, smoothed by 0.1 eV, has 5 peaks, of which the lowest in energy and the most prominent are 2.5 at 2.6 eV, 8.6 at 3.7 eV, 5.1 at 7.0 eV and 5.6 at 8.5 eV.", "The mean index rises by 0.6402 from 656 to 486 nm, for an Abbe number of 1.9, which doesn't count, since the crystal absorbs at or near those wavelengths.", "Sunlight (AM1.5G) offers 8.0 mA/cm² above the band gap of 2.36 eV, of which a film 500 nm thick on a mirror, with no reflection at its front, absorbs 5.1. With only the radiative loss of a perfect absorber with that gap, a film's efficiency would be 9.6%. That is as uncertain as the absorption near the edge.", "The shift exceeds the gap that it corrects, so the strength of the absorption near the edge is uncertain. Where that absorption is strong, the index is uncertain too, even at long wavelengths. In a magnet one shift for all transitions is crude, and those within an ion's own shell, which colour many such crystals, are missing. If p, d or f levels of Ir form a band edge, spin–orbit coupling mixes them, which can brighten a weak or forbidden transition, though not one that parity forbids, and can shrink the spread between polarisations.", "The remaining notes are on the crystal's structure and ground state.", "Without a U, the gap in r²SCAN of a compound with moments on an open d shell can be several times too narrow."]}, "run_times": {"this_property": ["HSE06 single point with band energies (22 atoms, 24 k-points, bands at 5 k-points, spin-polarised): 96 s on 16 vCPUs (Intel Xeon).", "r²SCAN single point with independent-particle optics (22 atoms, 96 k-points, 202 bands, k·p interpolation between the k-points, spin-polarised): 2.1 min on 16 vCPUs (Intel Xeon).", "r²SCAN single point with independent-particle optics (22 atoms, 96 k-points, 1 k-point for the optics, 61 empty bands, spin-polarised): 69 s on 16 vCPUs (Intel Xeon).", "Together these used 78 vCPU-minutes."]}}